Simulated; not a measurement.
{"formula": "C11H16BrClNOPt", "space_group": "P-1", "property": "effective masses", "method": {"name": "r²SCAN+rVV10 without spin–orbit coupling or phonons, as the bare bands' conductivity masses, averaged over each edge's carriers at 300 K", "program": "The DFT code and BoltzTraP2 26.3.1"}, "notes": ["A carrier's mass is the harmonic mean over directions.", "The distance to the next band is the least at one k-point, among the states within 0.1 eV of the edge.", "A density-of-states mass gives the effective density of states at 300 K, and can lie under the conductivity mass where a band isn't parabolic.", "Spin–orbit coupling on its heavy atoms can change the masses markedly.", "Values are capped at 50 mₑ. A heavier mass is only rough, and the interpolation's noise can make it far too light.", "Coordinates of k are in the reciprocal axes of the conventional cell.", "The remaining notes are on the crystal's structure and ground state.", "In a crystal of molecules, the gap in r²SCAN+rVV10 was typically 35 to 45% narrower than by G₀W₀ in our tests.", "With spin–orbit coupling a gap in r²SCAN+rVV10 is usually too narrow, so it needn't be nearer the real one than the gap without."], "caution": "Some of these results are doubtful; see the notes after them.", "structure": {"cell": {"a": 8.252, "b": 8.35, "c": 10.678, "alpha": 102.68, "beta": 92.36, "gamma": 114.28}, "sites": [["N", "2i", 0.2192, 0.0844, 0.343], ["H", "2i", 0.0439, 0.7091, 0.5598], ["H", "2i", 0.0679, 0.7101, 0.7966], ["H", "2i", 0.1027, 0.1556, 0.062], ["H", "2i", 0.1437, 0.1599, 0.5204], ["H", "2i", 0.1345, 0.517, 0.9196], ["H", "2i", 0.1524, 0.224, 0.8659], ["H", "2i", 0.1851, 0.4761, 0.0682], ["H", "2i", 0.2342, 0.5739, 0.5288], ["H", "2i", 0.2783, 0.4198, 0.721], ["H", "2i", 0.3068, 0.1225, 0.6783], ["H", "2i", 0.3387, 0.769, 0.6634], ["H", "2i", 0.3563, 0.6295, 1.0038], ["H", "2i", 0.3624, 0.3175, 0.9648], ["H", "2i", 0.4447, 0.623, 0.6119], ["H", "2i", 0.4903, 0.5284, 0.819], ["H", "2i", 0.4752, 0.7581, 0.2293], ["Pt", "2i", 0.3514, 0.9473, 0.4251], ["C", "2i", 0.0117, 0.2318, 0.2428], ["C", "2i", 0.0244, 0.2333, 0.3731], ["C", "2i", 0.1057, 0.1576, 0.1636], ["C", "2i", 0.1293, 0.1598, 0.4192], ["C", "2i", 0.207, 0.086, 0.2184], ["C", "2i", 0.2355, 0.5004, 0.9779], ["C", "2i", 0.2774, 0.3487, 0.9016], ["C", "2i", 0.3624, 0.6848, 0.5795], ["C", "2i", 0.3694, 0.399, 0.7861], ["C", "2i", 0.4224, 0.2563, 0.712], ["C", "2i", 0.4546, 0.7936, 0.4872], ["O", "2i", 0.4959, 0.3155, 0.6015], ["Br", "2i", 0.3343, 0.9844, 0.1095], ["Cl", "2i", 0.0947, 0.6796, 0.3138]], "relaxed_in": "r²SCAN+rVV10", "starting_structure": "a measured one from the Crystallography Open Database"}, "values": {"electron_mass_mₑ": 4.3, "electron_masses_by_direction_mₑ": {"at 3° from b": 1.6, "at 20° from c": 20, "at 16° from the normal to the bc plane": 27}, "electron_density_of_states_mass_mₑ": 4.8, "effective_density_of_conduction_states_at_300_K_per_cm3": 2.6e+20, "conduction_bottom_at": "zone-boundary point k = (0, 0.5, −0.5)", "distance_to_the_next_conduction_band_eV": 0.08, "hole_mass_mₑ": "over 50", "hole_masses_by_direction_mₑ": {"at 4° from [110]": 23, "at 17° from [1−10]": "over 50", "at 15° from c": "over 50"}, "hole_density_of_states_mass_mₑ": 13, "effective_density_of_valence_states_at_300_K_per_cm3": 1.1e+21, "valence_top_at": "zone-boundary point k = (0.5, −0.5, 0.5)", "distance_to_the_next_valence_band_eV": 0.11}, "ground_state": {"method": "r²SCAN+rVV10", "program": "dft", "energy_above_hull_meV_per_atom": 197, "magnetic_order": "none"}, "notes_on_the_results": {"notes": ["Holes, whose edge lies at the zone-boundary point k = (0.5, −0.5, 0.5): 22.8 mₑ at 4° from [110], 140 at 17° from [1−10] and 290 at 15° from c, with a harmonic mean of 55. Their density-of-states mass, with all bands and valleys, is 12.7 mₑ. At the edge's own wavevector, the next band lies 0.25 eV lower. Among the states within 0.1 eV of the edge, that vertical distance falls to about 0.11 eV.", "HSE06 puts the valence top at zone-boundary point k = (0, 0.5, −0.5), so the holes' masses may differ from these."], "on_the_method": {"known_error": "We have no test on crystals of molecules or on bands as narrow as its electrons' and holes', whose masses depend strongly on the functional, and whose real carriers often hop as small polarons."}}, "run_times": {"this_property": ["r²SCAN+rVV10 single point with band energies, 4 runs (64 atoms, 18 k-points): from 37 s to 73 s (both of those: bands at 320 k-points) on 16 vCPUs, summing to 3.6 min.", "BoltzTraP2, band interpolation and Boltzmann transport (64 atoms, 6 bands, 303 irreducible k-points): 3 s on 4 vCPUs (Intel Xeon).", "Together these used 59 vCPU-minutes."]}}